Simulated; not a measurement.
{"formula": "IrSi", "space_group": "Pnma", "property": "surface energy and work function", "of": {"face": "(1 0 0)", "termination": "Si, with 2 Ir at 1.01 Å beneath it as cut"}, "method": {"name": "r²SCAN on a slab", "program": "dft", "known_error": "In our r²SCAN tests, work functions were 0.2 eV too low on average and up to 0.7 (37 faces of 16 crystals), and five elements' mean surface energies within 21% of measurement; compounds' are untested."}, "notes": ["The surface stress is rough: in our test on one face of a metal, it went from 0.8 to 1.9 N/m with the mesh and the thickness.", "The cut breaks 29.4 Ir–Si (2.44 to 2.56 Å) and 9.8 Ir–Ir (2.83 Å) bonds per nm², for the two new faces together.", "The slab is bare and stoichiometric. A learned potential (PET-OMat) chose its cut and starting positions, from which r²SCAN relaxed it. A reconstruction may have been missed, and no other thickness was tried.", "The values leave out spin–orbit coupling."], "caution": "The crystal's structure or ground state is in some doubt; see the notes after the results.", "values": {"surface_energy_J_per_m2": 2.75, "work_function_eV": 5.01, "tensile_surface_stress_averaged_over_directions_N_per_m": 2.0, "outer_atoms_move_out_from_slab_middle_A": {"Si": -0.18}}, "structure": {"cell": {"a": 5.542, "b": 3.251, "c": 6.272}, "sites": [["Ir", "4c", 0.0013, 0.25, 0.2053], ["Si", "4c", 0.1813, 0.25, 0.5631]], "relaxed_in": "r²SCAN", "starting_structure": "a measured one from the Crystallography Open Database", "slab": {"atoms": 24, "thickness_A": 16.6, "surface_cell": {"a": 3.25, "b": 6.27, "gamma": 90.0}}}, "measured": ["The measured work function is 5.08 eV, on a bulk sample (quoted by Drummond, 1999).", "A measured value depends on the face, and on how clean and flat the surface was."], "ground_state": {"method": "r²SCAN", "program": "dft", "energy_above_hull_meV_per_atom": 0, "magnetic_order": "none"}, "notes_on_the_results": {"notes": ["Another cut of this face gives 2.75 J/m².", "The remaining notes are on the crystal's structure and ground state.", "Learned potentials relaxed some other structures of this formula and put them higher, and DFT didn't calculate them, so one may still be lower."]}, "run_times": {"this_property": ["The learned potential PET-OMat, screening and relaxations of candidate slabs, 3 runs (at most 112 atoms): from 44 s (1 face) to 4.5 min (14 faces) on 16 vCPUs (AMD EPYC), summing to 6.0 min.", "r²SCAN relaxation in a fixed cell, 4 runs (cell with vacuum): from 76 s (24 atoms, 72 k-points, 5 steps) to 4.5 min (48 atoms, 36 k-points, 6 steps) on 16 vCPUs, summing to 12 min.", "r²SCAN single point, 7 runs: from 8 s (8 atoms, 1,836 k-points) to 1.9 min (48 atoms, 81 k-points, cell with vacuum) on 16 vCPUs, summing to 4.6 min.", "Together these used 6.0 vCPU-hours.", "These runs were for 4 cuts of its faces together."]}}